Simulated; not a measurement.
{"formula": "PdPtS2", "space_group": "Pmna", "property": "lattice thermal conductivity", "of": {"temperature_K": 600}, "method": {"name": "the phonons' Boltzmann equation with three-phonon, four-phonon and isotope scattering, and wave-like tunnelling between branches, on forces from r²SCAN", "program": "The DFT code, phono3py 4.13 and FourPhonon 1.3, with our own scripts for the force constants", "known_error": "In our test of r²SCAN near 300 K on 44 crystals that are bonded in three dimensions, it lay typically 13% above single crystals' measured values and 50% above polycrystals', and one in ten was off by a factor of 2."}, "notes": ["Pd and Pt are ordered here on sites with like surroundings, over which a real sample may mix them at random. The conductivity is the ordered model's. Scattering by disorder is left out, so the disordered alloy's may be several times lower, above all where it mixes unlike masses.", "The conductivity is a mean over directions, for the perfect lattice as it is at 0 K, whether or not that survives to this temperature.", "The force constants were fitted to the forces in 140 randomly displaced supercells, without the long-range forces of Born charges, for which the crystal's gap in r²SCAN is too narrow.", "The strongest bonds set the cubic forces' share, which says little of a loosely held atom.", "The carriers' medians are weighted by the heat that each mode carries, and that of the free path needn't be the product of the other two. These medians follow whichever modes still carry the heat, so more scattering can raise them.", "Branches are counted from the lowest at each wavevector.", "The phonons' mesh has 1,521 wavevectors, and a listed mode's share of the heat is that of all its equivalent wavevectors together. The modes nearest Γ also stand for the longer waves that the mesh misses, so their shares, and those of the lowest frequencies, depend on the mesh. The four-phonon rates are sampled at random, so the lifetime and share of a mode that is scattered mostly that way can be far off.", "Tunnelling between branches is in the conductivity, and is left out of the shares of the heat and of the medians.", "The grains' walls are taken to scatter every phonon. The values by axis within one grain include tunnelling.", "Wavevectors q are in the reciprocal axes of the conventional cell.", "The values leave out spin–orbit coupling.", "The remaining notes are on the crystal's structure and ground state.", "The ground state's two gaps alone don't show whether spin–orbit coupling has inverted the bands."], "caution": "The crystal's structure or ground state is in some doubt; see the notes after the results.", "values": {"conductivity_W_per_m_K": 17, "conductivity_by_axis_W_per_m_K": {"a": 16, "b": 17, "c": 18}, "isotopically_pure_conductivity_W_per_m_K": 18, "conductivity_in_100_nm_grains_W_per_m_K": 9.9, "conductivity_by_axis_within_one_100_nm_grain_W_per_m_K": {"a": 10, "b": 9.1, "c": 10}, "frequency_below_which_heat_is_carried_in_100_nm_grains_cm-1": {"50%": 72, "90%": 156}, "percent_of_heat_by_the_lowest_three_branches_in_100_nm_grains": 53, "lattice_thermal_diffusivity_mm2_per_s": 8.2, "isochoric_heat_capacity_MJ_per_m3_K": 2.13, "heat_carriers": {"median_free_path_nm": 65, "median_speed_km_per_s": 2.4, "median_lifetime_ps": 24, "percent_of_heat_capacity_that_carries_half_the_heat": 3.1}, "frequency_below_which_heat_is_carried_cm-1": {"50%": 58, "90%": 118}, "percent_of_heat_by_frequency_cm-1": {"0 to 20": 8, "20 to 40": 23, "40 to 60": 22, "60 to 80": 17, "80 to 100": 13, "100 to 120": 8, "120 to 140": 2, "140 to 160": 2, "160 to 180": 1, "over 180": 4}, "percent_of_heat_by_branch": {"1": 31, "2": 21, "3": 14, "4": 15, "5": 5, "6": 3, "7 to 24": 12}, "modes_that_carry_the_most_heat": [{"branch": 3, "at": "q = (0, 1/13, 0)", "equivalent_wavevectors": 2, "frequency_cm-1": 21, "speed_km_per_s": 4.0, "lifetime_ps": 300, "percent_of_heat": 1.7}, {"branch": 3, "at": "q = (0, 0, 1/13)", "equivalent_wavevectors": 2, "frequency_cm-1": 21, "speed_km_per_s": 3.9, "lifetime_ps": 250, "percent_of_heat": 1.4}, {"branch": 3, "at": "q = (1/9, 0, 0)", "equivalent_wavevectors": 2, "frequency_cm-1": 35, "speed_km_per_s": 5.8, "lifetime_ps": 75, "percent_of_heat": 1.1}, {"branch": 2, "at": "q = (1/9, 1/13, 1/13)", "equivalent_wavevectors": 8, "frequency_cm-1": 25, "speed_km_per_s": 2.6, "lifetime_ps": 130, "percent_of_heat": 1.0}, {"branch": 2, "at": "q = (0, 1/13, 0)", "equivalent_wavevectors": 2, "frequency_cm-1": 15, "speed_km_per_s": 2.8, "lifetime_ps": 300, "percent_of_heat": 0.9}, {"branch": 2, "at": "q = (0, 0, 1/13)", "equivalent_wavevectors": 2, "frequency_cm-1": 15, "speed_km_per_s": 2.8, "lifetime_ps": 300, "percent_of_heat": 0.8}, {"branch": 1, "at": "q = (1/9, 1/13, 1/13)", "equivalent_wavevectors": 8, "frequency_cm-1": 15, "speed_km_per_s": 1.8, "lifetime_ps": 220, "percent_of_heat": 0.8}, {"branch": 1, "at": "q = (0, 2/13, 1/13)", "equivalent_wavevectors": 4, "frequency_cm-1": 21, "speed_km_per_s": 3.4, "lifetime_ps": 130, "percent_of_heat": 0.8}], "heat_capacity_weighted_anharmonic_linewidth_percent_of_frequency": 0.74, "cubic_forces_at_classical_thermal_displacements_percent_of_harmonic": 21, "four_phonon_percent_of_heat_carrying_phonons_scattering": 23, "tunnelling_percent_of_conductivity": 1}, "structure": {"cell": {"a": 6.145, "b": 4.956, "c": 4.927}, "sites": [["Pd", "2a", 0, 0, 0], ["Pt", "2c", 0.5, 0.5, 0], ["S", "4g", 0.25, 0.252, 0.25]], "relaxed_in": "r²SCAN", "starting_structure": "a calculated one, made by putting other elements into a structure from the Materials Project or the Crystallography Open Database and relaxing it with the learned potential PET-OMat"}, "ground_state": {"method": "r²SCAN", "program": "dft", "energy_above_hull_meV_per_atom": 2, "magnetic_order": "none"}, "notes_on_the_results": {"notes": ["The conductivity would be 36% higher without four-phonon scattering, and 2% lower in the relaxation-time approximation.", "Our own correction for the longest sound waves, which phono3py's mesh samples poorly, gives 6% of the conductivity.", "By the fitted force constants, the lowest optical mode at Γ is 46 cm⁻¹, with 54% of its kinetic energy on Pd and 46% on Pt; and the lowest mode of the waves that double the cell, at q = (1/2, 0, 0), is 36 cm⁻¹, with 49% of its kinetic energy on Pt, 26% on Pd and 26% on S. Under 40 cm⁻¹ the fit can be off by tens of cm⁻¹, and can hide a weak instability. A mode can be low because its atoms are heavy, so these shares needn't show which atom is held most loosely.", "A separate calculation of its harmonic spectrum, by frozen waves, found no imaginary mode at its own wavevectors.", "The remaining notes are on the crystal's structure and ground state.", "In r²SCAN, a gap as narrow as this crystal's is often half the real one, or less."]}, "run_times": {"this_property": ["Drawing of randomly displaced supercells: 1 s on 4 vCPUs (AMD EPYC).", "r²SCAN single point, 144 runs: from 8 s (40 atoms, 20 k-points) to 94 s (40 atoms, 80 k-points) on 16 vCPUs, summing to 48 min.", "phono3py and FourPhonon, phonon Boltzmann transport with three-phonon scattering and randomly sampled four-phonon processes, after a fit of force constants to given forces (8 atoms, 1,521 three-phonon q-points): 4.0 min on 16 vCPUs (AMD EPYC).", "Together these used 14 vCPU-hours."]}}